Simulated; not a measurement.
{"reaction": "Si(NMe2)3(OiPr) → Si(NMe2)2(OiPr) + NMe2", "what": "Loss of NMe2 from tris(dimethylamino)(isopropoxy)silane as a radical, in the gas", "ligands": {"NMe2": "dimethylamido", "OiPr": "isopropoxo"}, "about": "Each species is calculated as one uncharged molecule in vacuum, in its lowest form found, whatever its form in a real solid, liquid or vapour. Molecules are chosen to fill series, and some have never been made.", "series": ["Loss of NMe2 from M(NMe2)3(OiPr) as a radical, in the gas", "Loss of X from Si(OiPr)X3 as a radical, in the gas", "Loss of NMe2 from Si(NMe2)3Z as a radical, in the gas", "Loss of NMe2 from Si(NMe2)ₙ(OiPr)₄₋ₙ as a radical, in the gas"], "method": {"program": "The DFT code, in Gaussian basis sets, with all electrons and scalar relativity (X2C).", "structures": "Shapes, conformers and spins were searched with the learned potential OrbMol-v2. The lowest few of each spin were then relaxed in PBE0-D3(BJ), which also gave the harmonic vibrations. That used x2c-TZVPPall on C and H, and the energies' basis on other atoms.", "energies": "Single points on those structures, each with a search for lower electronic states, in x2c-TZVPPall (quadruple zeta from K on) with added diffuse functions, and with no counterpoise correction. Open shells are unrestricted, and so is a singlet where that lowers it. Each species has the spin that is lowest in ωB97M-V, which is the main method. ωB97M(2) is a double hybrid.", "CCSD(T)": "On restricted Hartree–Fock orbitals, in x2c-TZVPPall, plus MP2's change on going to x2c-QZVPPall with added diffuse functions. Hf to Hg instead have cc-pwCVTZ-PP and cc-pwCVQZ-PP, with core potentials. The valence is correlated, with any shells just under it, and the rest is frozen. It isn't extrapolated to a complete basis.", "thermal_terms": "An ideal gas at 1 bar, of rigid rotors with PBE0-D3(BJ)'s unscaled harmonic vibrations. The entropy of modes under about 100 cm⁻¹ is damped by Grimme's formula. Only one conformer counts, so entropies and free energies of floppy molecules are rough. All the methods share these terms, and the spin–orbit shift.", "charges_and_bond_orders": "Intrinsic charges and spin populations come from the DFT code's own form of intrinsic atomic orbitals, and bond orders are Wiberg–Mayer indices in similar orbitals.", "spin_orbit_coupling": "Only degenerate radicals' first-order lowering is counted, from their PBE0 orbitals, or for a free atom from the DFT code's built-in PBE atom."}, "check_against_measurements": "This reaction counts as unchecked, as the check had too few cases like it. On 36 measured main-group bond enthalpies (nearly all to H, halogens or alkyls, and none of them to Ga or In), ωB97M-V is off by a mean of 10 kJ/mol (3.1%), and passes the marks that were set beforehand.", "check_of_the_search": "Of 139 random reactions that were searched again, with 2.5 times the effort and other random starts, 0 of 263 species and 2 of 32 saddles came out over 4 kJ/mol lower. The largest fall in a barrier was 41 kJ/mol (13%). The reaction enthalpies moved by a mean of 0.1 kJ/mol (0.04%). That leaves out 1 whose repeat hadn't ended.", "products_less_reactants": {"enthalpy_at_298_K_kJ_per_mol": {"ωB97M-V": 429.1, "PBE0-D3(BJ)": 396.7, "r²SCAN-D4": 379.6, "ωB97M(2)": 426.0, "CCSD(T)": 423.4}, "agreement": "The 5 values agree on its sign. They span 50 kJ/mol, or 12% of ωB97M-V's.", "its_parts_kJ_per_mol": {"ωB97M-V electronic energy": 443.5, "spin–orbit shift": 0.0, "PBE0-D3(BJ) zero-point energy": -18.0, "heating to 298 K": 3.6}, "PBE0-D3(BJ)_entropy_at_298_K_J_per_mol_K": 212, "ωB97M-V_Gibbs_energy_at_1_bar_kJ_per_mol": {"298 K": 366, "500 K": 323, "700 K": 281}, "D3(BJ)_dispersion's_part_of_PBE0's_value_kJ_per_mol": 25.9}, "the_broken_bond_in_PBE0-D3(BJ)": {"ligand": "NMe2", "distances_Å": {"Si–N": 1.718}, "bond_order": 0.81, "relaxed_force_constant_N_per_m": 419, "ligand's_intrinsic_charge_e": -0.37, "ligand's_Bader_charge_e": -0.79, "electronic_energy_to_part_the_unrelaxed_fragments_kJ_per_mol": 419, "their_relaxation_afterwards_kJ_per_mol": {"the rest": -8, "the ligand": -1}}, "ceilings_on_the_rate": {"method": "A rough ceiling, as no path was searched: the equilibrium constant, times the rate at which the two products would rejoin if every collision of hard spheres 5 Å across did so, and at most kT/h. A barrier to rejoining, a change of spin or the need to line up makes the real rate lower, perhaps by powers of ten. It's the forward rate alone, in the high-pressure limit, so a small molecule at a reactor's pressure can be far slower, and a surface far faster. The rates aren't checked against measurements, and an error of 10 kJ/mol changes one 8-fold at 300 °C. The methods share their entropies, whose error can be tenfold too, and isn't in the spread.", "200 °C": {"log10_of_the_rate_per_s": {"ωB97M-V": -26.5, "PBE0-D3(BJ)": -22.9, "r²SCAN-D4": -21.0, "ωB97M(2)": -26.1, "CCSD(T)": -25.9}, "spread_across_methods_in_powers_of_ten": 5.5, "in_ωB97M-V": {"set_by": "the products' parting", "ΔH_kJ_per_mol": 428, "log10_of_the_prefactor_of_exp(−ΔH/RT)_per_s": 20.8}}, "300 °C": {"log10_of_the_rate_per_s": {"ωB97M-V": -18.3, "PBE0-D3(BJ)": -15.3, "r²SCAN-D4": -13.8, "ωB97M(2)": -18.0, "CCSD(T)": -17.8}, "spread_across_methods_in_powers_of_ten": 4.5, "in_ωB97M-V": {"set_by": "the products' parting", "ΔH_kJ_per_mol": 427, "log10_of_the_prefactor_of_exp(−ΔH/RT)_per_s": 20.7}}, "400 °C": {"log10_of_the_rate_per_s": {"ωB97M-V": -12.5, "PBE0-D3(BJ)": -10.0, "r²SCAN-D4": -8.7, "ωB97M(2)": -12.3, "CCSD(T)": -12.1}, "spread_across_methods_in_powers_of_ten": 3.8, "in_ωB97M-V": {"set_by": "the products' parting", "ΔH_kJ_per_mol": 426, "log10_of_the_prefactor_of_exp(−ΔH/RT)_per_s": 20.6}}}, "species": [{"species": "Si(NMe2)3(OiPr)", "name": "tris(dimethylamino)(isopropoxy)silane", "formula": "C9H25N3OSi", "spin": "singlet", "starts_relaxed": {"by the learned potential": 40, "by DFT, until clearly higher": 2}, "in_PBE0-D3(BJ)": {"bonds_to_the_centre": [{"ligand": "NMe2", "count": 3, "distances_Å": {"Si–N": 1.718}, "bond_order": 0.81, "relaxed_force_constant_N_per_m": 419, "ligand's_intrinsic_charge_e": -0.37}, {"ligand": "OiPr", "count": 1, "distances_Å": {"Si–O": 1.646}, "bond_order": 0.74, "relaxed_force_constant_N_per_m": 441, "ligand's_intrinsic_charge_e": -0.46}], "angles_degrees": {"N–Si–N": [105, 111, 115], "N–Si–O": [103, 108, 115]}, "centre's_charge_e": {"intrinsic": 1.56, "Bader": 3.18}, "dipole_moment_D": 0.94, "highest_filled_level_eV": -5.91, "orbital_gap_eV": 5.66, "zero_point_energy_kJ_per_mol": 915.1, "entropy_at_298_K_J_per_mol_K": 595, "strongest_harmonic_infrared_bands_[cm⁻¹,km/mol]": [[1027, 398], [1060, 150], [2968, 190], [2976, 334], [3014, 315]], "atoms_Å": "Si 0.000 0.000 0.000; C -2.287 1.480 -0.475; N -1.625 0.467 0.305; C -2.337 0.131 1.511; H -3.297 1.159 -0.760; H -2.391 2.427 0.076; H -1.728 1.684 -1.387; H -1.810 -0.647 2.063; H -3.345 -0.240 1.285; H -2.454 0.999 2.177; C -0.963 -2.607 0.254; N 0.094 -1.650 0.451; C 1.373 -2.269 0.702; H -0.733 -3.306 -0.564; H -1.126 -3.211 1.157; H -1.897 -2.102 0.011; H 1.673 -2.934 -0.120; H 1.345 -2.873 1.618; H 2.146 -1.511 0.820; C 1.076 1.526 -2.077; N 0.432 0.322 -1.622; C -0.094 -0.493 -2.685; H 1.905 1.290 -2.756; H 0.385 2.184 -2.626; H 1.479 2.079 -1.231; H -0.880 0.022 -3.258; H 0.696 -0.773 -3.393; H -0.523 -1.414 -2.288; C 0.398 2.540 2.364; C 1.000 1.156 2.222; C 2.364 1.059 2.871; O 1.139 0.833 0.849; H 1.051 3.280 1.896; H -0.576 2.587 1.876; H 0.273 2.805 3.416; H 0.334 0.428 2.705; H 2.769 0.051 2.769; H 2.307 1.303 3.933; H 3.055 1.756 2.391"}}, {"species": "Si(NMe2)2(OiPr)", "name": "bis(dimethylamido)(isopropoxo)silicon", "formula": "C7H19N2OSi", "spin": "doublet", "⟨S²⟩_in_ωB97M-V": 0.752, "starts_relaxed": {"by the learned potential": 32, "by DFT, until clearly higher": 2}, "in_PBE0-D3(BJ)": {"bonds_to_the_centre": [{"ligand": "NMe2", "count": 2, "distances_Å": {"Si–N": 1.717}, "bond_order": 0.93, "relaxed_force_constant_N_per_m": 412, "ligand's_intrinsic_charge_e": -0.31}, {"ligand": "OiPr", "count": 1, "distances_Å": {"Si–O": 1.655}, "bond_order": 0.79, "relaxed_force_constant_N_per_m": 413, "ligand's_intrinsic_charge_e": -0.45}], "angles_degrees": {"N–Si–N": [108], "N–Si–O": [103, 116]}, "centre's_charge_e": {"intrinsic": 1.12, "Bader": 2.37}, "centre's_intrinsic_spin_population": 0.72, "dipole_moment_D": 0.78, "highest_filled_level_eV": -4.98, "orbital_gap_eV": 3.55, "zero_point_energy_kJ_per_mol": 694.3, "entropy_at_298_K_J_per_mol_K": 527, "strongest_harmonic_infrared_bands_[cm⁻¹,km/mol]": [[1016, 177], [1028, 189], [1047, 175], [2983, 250], [2991, 181]], "atoms_Å": "Si 0.000 0.000 0.000; C 0.178 2.752 0.403; N 0.813 1.457 0.407; C 2.253 1.525 0.390; H 0.457 3.343 -0.480; H 0.480 3.324 1.289; H -0.904 2.643 0.420; H 2.681 0.522 0.371; H 2.624 2.036 1.288; H 2.629 2.075 -0.482; C 1.065 -1.197 2.268; N 0.747 -1.285 0.863; C 0.903 -2.607 0.313; H 0.934 -0.173 2.622; H 2.104 -1.493 2.458; H 0.420 -1.850 2.873; H 0.249 -3.339 0.808; H 0.660 -2.603 -0.751; H 1.935 -2.964 0.423; C -2.817 -1.405 1.485; C -2.634 -0.591 0.219; C -3.877 0.185 -0.153; O -1.572 0.337 0.395; H -3.049 -0.746 2.323; H -1.906 -1.956 1.724; H -3.634 -2.121 1.369; H -2.383 -1.272 -0.607; H -4.721 -0.489 -0.312; H -4.136 0.883 0.647; H -3.712 0.757 -1.067"}}, {"species": "NMe2", "name": "dimethylaminyl radical", "formula": "C2H6N", "smiles": "C[N]C", "spin": "doublet", "⟨S²⟩_in_ωB97M-V": 0.754}], "run_times": ["search over shapes, conformers and spins, with the learned potential OrbMol-v2, 3 runs (9 to 39 atoms): 11 to 334 s each on 4 vCPUs (AMD EPYC).", "PBE0-D3(BJ) relaxations and vibrations, in the DFT code, 2 runs (30 to 39 atoms): 198 to 293 s each on 16 vCPUs (AMD EPYC).", "single points in four functionals, with PBE0's charges and bond orders, in the DFT code, 2 runs (30 to 39 atoms): 89 to 255 s each on 16 vCPUs (AMD EPYC).", "PBE0-D3(BJ) relaxations and vibrations, in the DFT code (9 atoms): 16 s on 4 vCPUs (AMD EPYC).", "single points in four functionals, with PBE0's charges and bond orders, in the DFT code (9 atoms): 31 s on 4 vCPUs (AMD EPYC).", "CCSD(T) in a triple-zeta basis, and MP2 in a quadruple-zeta one, in the DFT code, 2 runs (30 to 39 atoms): 79 to 84 s each on one H200.", "CCSD(T) in a triple-zeta basis, and MP2 in a quadruple-zeta one, in the DFT code (9 atoms): 28 s on 8 vCPUs (AMD EPYC).", "PBE0-D3(BJ) single points of the two unrelaxed fragments, in the DFT code (30 atoms): 20 s on 8 vCPUs (AMD EPYC)."]}